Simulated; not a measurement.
{"formula": "Sr2NF", "space_group": "Fd-3m", "property": "relaxed structure and formation energy", "method": {"name": "r²SCAN", "program": "dft", "known_error": "On compounds other than oxides and halides in our tests, it missed measured formation enthalpies by 0.06 eV per atom and volumes by 1.6% on average. Its competing phases and elements may have used any of our builds. Put on one zero, their energies agreed within 0.13 meV per atom in nine of ten, but about one magnetic run in fifty ended in another state."}, "notes": ["A learned potential took the relaxation's first steps, and DFT finished it. No distortion of lower symmetry was looked for, except any that an order of spins or orbitals brings, so the crystal may be unstable against one.", "The hull is built from a list of measured and predicted phases of these elements, in the same method. Most of those were relaxed by a learned potential and then loosely by DFT, which in a few left the potential's cell as it was.", "The formation energy is relative to fcc Sr (ferromagnetic in r²SCAN, unlike the real metal; the moments lower that metal by about 8 meV per Sr atom), N₂ molecules and F₂ molecules.", "The gap in r²SCAN is typically 20 to 30% too narrow, by our tests."], "structure": {"origin_choice": 2, "cell": {"a": 10.644}, "sites": [["Sr", "32e", 0.2411, 0.2411, 0.2411], ["N", "16c", 0, 0, 0], ["F", "16d", 0.5, 0.5, 0.5]], "relaxed_in": "r²SCAN", "before_relaxation": {"source": "a calculated one from the Open Quantum Materials Database", "space_group": "Fd-3m", "origin_choice": 2, "cell": {"a": 10.595}, "sites": [["Sr", "32e", 0.2413, 0.2413, 0.2413], ["N", "16c", 0, 0, 0], ["F", "16d", 0.5, 0.5, 0.5]]}}, "values": {"formation_energy_eV_per_atom": -2.07, "energy_above_hull_meV_per_atom": 0, "cohesive_energy_eV_per_atom": 4.38, "band_gap_eV": 1.75, "gap_is_direct": false, "least_direct_gap_eV": 1.76, "density_g_per_cm3": 4.59, "volume_Å3_per_atom": 18.84, "magnetic_order": "none", "dimensions_of_bonding": 3, "is_polar": false, "nearest_neighbours_Å": {"Sr–N": 2.57, "Sr–F": 2.76}, "neighbours": {"Sr": "3 N at 2.57 Å and 3 F at 2.76 Å [SrN₃F₃ octahedron, angles 86 to 94°]", "N": "6 Sr at 2.57 Å", "F": "6 Sr at 2.76 Å"}, "shortest_distances_of_other_pairs_Å": {"Sr–Sr": 3.49}, "lowest_mixture_of_other_formulas": [{"formula": "SrF2", "space_group": "Fm-3m", "share_of_atoms": 0.375, "formation_energy_eV_per_atom": -4.24, "structure_is_from": "the Materials Project"}, {"formula": "Sr2N", "space_group": "R-3m", "share_of_atoms": 0.375, "formation_energy_eV_per_atom": -0.683, "structure_is_from": "the Materials Project"}, {"formula": "SrN", "space_group": "C2/m", "share_of_atoms": 0.25, "formation_energy_eV_per_atom": -0.679, "structure_is_from": "the Materials Project"}], "energy_above_that_mixture_meV_per_atom": -54}, "notes_on_the_results": {"notes": ["Through its 3 N and 3 F, Sr shares edges with 12 Sr, and corners with 6 Sr (Sr–N/F–Sr 180°).", "Another structure of this formula, one built by analogy in space group R-3m, lies 2 meV per atom below the crystal, which counts as a tie, and has nearly the same volume.", "No moments survive from a start with parallel spins.", "The band gap is indirect, from L to Γ. The least direct gap lies at Γ."]}, "run_times": {"relaxation_and_ground_state": ["r²SCAN single point, 2 runs (16 atoms): 8 s (3×3×3 k-mesh, spin-polarised) and 8 s (5×5×5 k-mesh) on 4 vCPUs (AMD EPYC).", "r²SCAN relaxation (16 atoms, 3×3×3 k-mesh, 5 steps): 9 s on 4 vCPUs (AMD EPYC).", "r²SCAN single point with band energies, 2 runs (16 atoms, 3×3×3 k-mesh): 8 s (bands at 5 k-points) and 13 s (bands at 21 k-points) on 4 vCPUs (AMD EPYC).", "Together these used 3.1 vCPU-minutes."]}}